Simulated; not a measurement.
{"formula": "V2BrCl3", "space_group": "C2/m", "property": "band gap", "method": {"name": "HSE06, without phonons or spin–orbit coupling", "program": "dft", "known_error": "In our tests on 44 magnetic insulators of 3d metals, HSE06 missed the measured gap, mostly an edge of absorption, by 0.7 eV on average, and was usually too wide."}, "notes": ["HSE06's band edges were sought on its k-mesh, at points where the ground state's bands lie at or near their edges, and where its own levels pointed to a narrower gap. So a place that symmetry doesn't fix is usually taken from those bands, and is only rough.", "Excitations within a partly filled d shell can absorb light far below this gap.", "Coordinates of k are in the reciprocal axes of the conventional cell.", "The remaining notes are on the crystal's structure and ground state.", "A non-collinear magnetic order, of which none was calculated, may be lower.", "r²SCAN+U+rVV10 can choose the wrong magnetic order, or give one to a crystal that really has none."], "values": {"band_gap_eV": 4.16, "gap_type": "indirect", "valence_top_at": "Γ", "conduction_bottom_at": "near k = (0.98, 0.2, −0.5)", "least_direct_gap_eV": 4.22, "least_direct_gap_at": "near k = (0.64, 0, −0.04)", "sizes_of_the_largest_moments_within_atomic_spheres_μB": {"V": 2.49}}, "structure": {"cell": {"a": 15.689, "b": 3.677, "c": 12.417, "beta": 130.02}, "sites": [["V", "4i", 0.2488, 0, 0.1235], ["V", "4i", 0.2498, 0, 0.6223], ["Br", "4i", 0.12, 0, 0.1896], ["Cl", "4i", 0.1376, 0, 0.7013], ["Cl", "4i", 0.3657, 0, 0.5488], ["Cl", "4i", 0.3644, 0, 0.0518]], "relaxed_in": "r²SCAN+U+rVV10 (U = 1 eV on V)", "starting_structure": "a calculated one from the Alexandria database"}, "ground_state": {"method": "r²SCAN+U+rVV10", "program": "dft", "energy_above_hull_meV_per_atom": 7, "band_gap_eV": 3.1, "magnetic_order": "antiferromagnetic"}, "run_times": {"this_property": ["HSE06 single point with band energies (12 atoms, 24 k-points, bands at 7 k-points, spin-polarised): 81 s on 16 vCPUs (Intel Xeon)."]}}